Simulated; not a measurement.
{"formula": "NaBaPuCl6", "space_group": "P-31c", "property": "relaxed structure and formation energy", "method": {"name": "r²SCAN+rVV10", "program": "dft", "known_error": "On compounds of Pa to Cm in our tests, with or without rVV10, it missed over 50 measured formation enthalpies by 0.07 to 0.08 eV per atom and 147 volumes by 2.2% on average."}, "notes": ["A learned potential took the relaxation's first steps, and DFT finished it. No distortion of lower symmetry was looked for, except any that an order of spins or orbitals brings, so the crystal may be unstable against one.", "The values with spin–orbit coupling rest on a further run, with no atom moved and the spins started along c. All the others leave it out. With Pa to Cm we haven't tested the coupling's effect on the formation energy against measurement, and it can differ much between functionals and between programs.", "The hull is built from a list of measured and predicted phases of these elements, in the same method. Most of those were relaxed by a learned potential and then loosely by DFT, which in a few left the potential's cell as it was.", "In our tests the cohesive energies of Th to Cm missed by up to 1 eV per atom.", "The density takes Pu's mass number as 244.", "The formation energy is relative to bcc Na, bcc Ba, distorted δ-Pu (not its usual form, antiferromagnetic in r²SCAN+rVV10, unlike the real metal) and Cl₂ molecules.", "Our list of phases has no other structure of this formula, so none was compared.", "A partly filled 5f shell has several states in r²SCAN, and a calculation can end in one that is up to 0.1 eV per atom above the lowest, with another gap and another ranking of the magnetic orders.", "The moments on plutonium are the spins alone, without the orbital moment, which opposes the spin and is usually as large or larger. The real moments on plutonium, and their order, may be quite different, or they may vanish. With five 5f electrons plutonium's real moment is about 1 μB at most, and with six it is zero, so a larger spin here doesn't mean a larger real moment.", "Plutonium has no stable isotope, so this crystal is radioactive.", "With spin–orbit coupling a gap in r²SCAN+rVV10 is usually too narrow, so it needn't be nearer the real one than the gap without.", "r²SCAN+rVV10 can choose the wrong magnetic order, or give one to a crystal that really has none."], "caution": "Some of these results are doubtful; see the notes after them.", "structure": {"cell": {"a": 7.075, "c": 13.006}, "sites": [["Na", "2c", "1/3", "2/3", 0.25], ["Ba", "2b", 0, 0, 0], ["Pu", "2d", "2/3", "1/3", 0.25], ["Cl", "12i", 0.0039, 0.3609, 0.6321]], "relaxed_in": "r²SCAN+rVV10", "before_relaxation": {"source": "a calculated one from the Alexandria database", "space_group": "P-31c", "cell": {"a": 7.215, "c": 13.258}, "sites": [["Na", "2c", "1/3", "2/3", 0.25], ["Ba", "2b", 0, 0, 0], ["Pu", "2d", "2/3", "1/3", 0.25], ["Cl", "12i", 0.0113, 0.3594, 0.6355]]}}, "values": {"formation_energy_eV_per_atom": -2.532, "energy_above_hull_meV_per_atom": 73, "cohesive_energy_eV_per_atom": 4.19, "band_gap_eV": 1.15, "gap_is_direct": true, "least_direct_gap_eV": 1.15, "density_g_per_cm3": 3.63, "volume_Å3_per_atom": 31.32, "magnetic_order": "ferromagnetic", "kind_of_order_is_decided_in_this_method": false, "net_moment_μB_per_formula_unit": 5.0, "formation_energy_with_spin_orbit_eV_per_atom": -2.52, "band_gap_with_spin_orbit_eV": 0.98, "dimensions_of_bonding": 3, "is_polar": false, "nearest_neighbours_Å": {"Pu–Cl": 2.72, "Na–Cl": 2.76, "Ba–Cl": 3.07}, "neighbours": {"Na": "6 Cl at 2.76 Å [NaCl₆ octahedron, angles 83 to 93°]", "Ba": "6 Cl at 3.07 Å [BaCl₆ octahedron]", "Pu": "6 Cl at 2.72 Å [PuCl₆ octahedron, angles 84 to 93°]", "Cl": "1 Pu at 2.72 Å, 1 Na at 2.76 Å and 1 Ba at 3.07 Å"}, "lowest_mixture_of_other_formulas": [{"formula": "PuCl3", "space_group": "P6_3/m", "share_of_atoms": 0.444, "formation_energy_eV_per_atom": -2.514, "structure_is_from": "the Materials Project"}, {"formula": "BaCl2", "space_group": "Pnma", "share_of_atoms": 0.333, "formation_energy_eV_per_atom": -3.03, "structure_is_from": "the Materials Project"}, {"formula": "NaCl", "space_group": "Fm-3m", "share_of_atoms": 0.222, "formation_energy_eV_per_atom": -2.147, "structure_is_from": "the Materials Project"}], "energy_above_that_mixture_meV_per_atom": 73}, "notes_on_the_results": {"notes": ["Through its 6 Cl, Na shares edges with 3 Pu, and corners with 6 Ba. Through its 6 Cl, Ba shares corners with 6 Na and 6 Pu. Through its 6 Cl, Pu shares edges with 3 Na, and corners with 6 Ba.", "The magnetic order is undecided, since the lowest states are too close to rank with confidence. The spins lie 7.1 Å or more apart and hardly couple, so they would be paramagnetic at all but the lowest temperatures.", "A distortion to a lower symmetry strains the crystal by up to 0.6% and shifts atoms by up to 0.02 Å, which is averaged out in the structure that is given. Before that averaging, Pu has 6 Cl (4 at 2.72 and 2 at 2.74 Å).", "The band gap is direct, at M. Both edges of the gap belong to the majority spin. The valence bands are as high at L, to within 0.01 eV. r²SCAN puts the filled 5f levels of plutonium too high and the empty ones too low, so the real gap may be much wider than r²SCAN's, as it was by 1.5 to 2 eV in our tests of three dioxides."]}, "run_times": {"relaxation_and_ground_state": ["The learned potential PET-OMat, first guess at the structure, which DFT may not use (18 atoms): 14 s on 4 vCPUs (Intel Xeon).", "r²SCAN+rVV10 single point, 24 runs (spin-polarised): from 26 s (18 atoms, 100 k-points, light settings) to 3.6 min (18 atoms, 75 k-points) on 16 vCPUs, summing to 39 min.", "r²SCAN+rVV10 relaxation, 3 runs (spin-polarised): from 4.1 min (18 atoms, 75 k-points, 7 steps) to 5.8 min (18 atoms, 16 k-points, 8 steps) on 16 vCPUs (Intel Xeon), summing to 16 min.", "r²SCAN+rVV10 single point with band energies, 3 runs (18 atoms, spin-polarised): from 66 s (12 k-points, bands at 12 k-points) to 2.8 min (75 k-points, bands at 54 k-points) on 16 vCPUs, summing to 5.9 min.", "r²SCAN+rVV10+SOC single point with band energies, 2 runs (18 atoms, 12 k-points): 5.9 min (bands at 12 k-points) and 19 min (with a search for the band edges over many further k-points) on 16 vCPUs (Intel Xeon).", "Together these used 23 vCPU-hours."]}}